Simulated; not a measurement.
{"step": "AlH(CH3)2Cl* → AlH(CH3)2* + Cl*", "face": "Al₃Ta(110)", "about": "Part of a network of reactions for the thermal atomic layer deposition of Al3Ta on itself. The slab was cut from the crystal at rev-vdW-DF2's lattice (a = 3.846, c = 8.550 Å), and is 8.1 Å thick, with its lowest 57% of atoms held and Al outermost. In rev-vdW-DF2 it had the lowest surface energy of 23 endings of 9 low-index faces that aren't polar, each in its smallest cell, at chemical potentials midway between those of the film's equilibria with its two neighbouring solids. In rev-vdW-DF2's tests of this slab with Cl, CO and an adatom, a finer k-mesh than the energies' moved an energy of adsorption by up to 0.01 eV (0.7%), a wider cell (where the site was the same) by 0.01 eV (0.6%), and more held layers by 0.04 eV (2.3%), where the percentages are of those energies' mean size.", "method": "Plane-wave PAW DFT in our DFT code. rev-vdW-DF2 made the structures and vibrations, from starts that learned potentials proposed, and r²SCAN+rVV10, optB88-vdW and RPBE are single points on those structures. optB88-vdW is close kin to rev-vdW-DF2, so their agreement shows little, and RPBE has no dispersion, so it binds large fragments too weakly. A star marks what is adsorbed. Each fragment is alone in its cell on a clean face, where a film that grows is crowded and rough. Energies are electronic, with no zero-point energy unless they say so. The slab is Al66Ta18, with its lowest 48 atoms held, in a cell of 1.40 nm² by 27.5 Å, with a dipole correction. Its k-mesh is 2×2 shifted for structures and 3×3 for energies, which are extrapolated from a Gaussian smearing of 0.2 eV. Each energy had a search for lower electronic states. rev-vdW-DF2's also tested for a magnet, and the other methods have spin only where it found one. Wavenumbers are with the slab held still, so by the reduced mass the stretch of a bond to one of its atoms is too low, by up to about half where that atom is much the lighter. Reactants and products are each at their lowest found, and apart, from runs that aren't among those timed here. For a metal complex that any cycle doses, a whole silane, H2, O2, O3 and N2O, that is only among the forms in which it lands from the gas. Atoms count as bonded within 1.22 times the sum of their covalent radii plus 0.1 Å, and hollows of different stacking aren't told apart.", "search": "The learned potential PET-MAD began 18 scans and 40 guesses with the bonds half made, and refined the lowest, which it also tried at 24 other places. Another learned potential climbed from 32 copies of the lowest tops. DFT tried 2 of the lowest paths, and a lower one may exist. Moves between sites and conformers are taken to be faster than the step. One calculator jumped between all these structures, which is the likely cause of any warning on its trajectory's energy.", "known_errors": ["Against 15 barriers of small molecules on Ru, Rh, Ir and NiAl, derived from measurements (three are those of functionals that match molecular beams, one of them RPBE), the mean absolute error was 0.41 eV (46% of the mean size) in rev-vdW-DF2, 0.50 (55%) in r²SCAN+rVV10, 0.35 (39%) in optB88-vdW and 0.16 (18%) in RPBE. On average rev-vdW-DF2 put the 7 from the gas 0.56 eV (77%) too low, the 5 splittings on the surface 0.29 eV (31%) too low and the 3 recombinations 0.28 eV (22%) too high. In rev-vdW-DF2, 29 differences between them of over 0.2 eV (0.87 on average) were 58% off, and 86% had the right sign. So rev-vdW-DF2 missed our pass mark (0.2 eV and 25%, with differences under 50% off and 85% right in sign). RPBE met it. Trends between faces are barely tested. No measured case had a halogen, a precursor or a large ligand, or was on Mo or a silicide.", "In all 26 whole reactions that were checked against tabulated enthalpies (of metal halides, carbonyls and RuO₄), all four methods put the way from the gaseous precursor to the film too far uphill, by a mean 1.6 to 1.9 eV a molecule (47% to 57% of the mean size). Their spread doesn't show this error, and how it's shared among the steps is unknown.", "A random 162 steps were searched again on PET-MAD alone, about three times as hard and from another seed. In rev-vdW-DF2 its top was over 0.1 eV lower (about 14% of a typical barrier) in 24, and that much higher in 11. Only 10 of the lower ones were converged saddles that lead to the products, and those were at most 0.5 eV lower.", "As a test of the program alone, VASP made r²SCAN+rVV10 single points on the same structures for 1099 steps of smaller fragments without spin. Its barriers differed from our DFT code's by a mean 0.004 eV (0.6% of their mean size), and by at most 0.03."], "outcome": "The top is a saddle that was converged on DFT's forces, with a negative curvature along its mode. DFT relaxations from its two sides gave the structures before and after it. Those could stop at 0.05 eV/Å, so either may be a shelf and no true minimum.", "top_above_the_reactants_eV": {"rev-vdW-DF2": 0.43, "r²SCAN+rVV10": 0.4, "optB88-vdW": 0.57, "RPBE": 0.75, "range": "0.35 eV, 65% of their mean size (0.17 eV without RPBE)"}, "reaction_energy_eV": {"rev-vdW-DF2": -0.17, "r²SCAN+rVV10": -0.3, "optB88-vdW": -0.03, "RPBE": 0.0, "range": "0.30 eV, 240% of their mean size (0.27 eV without RPBE)", "signs": "too near zero to tell"}, "rates": {"about": "By transition-state theory, at kT/h over the highest in free energy of the top and the two sides, with no tunnelling, diffusion or count of equivalent paths. Where two fragments meet, a constant is per site, and is to be multiplied by both coverages. The adsorbate's atoms vibrate harmonically on a rigid slab, with imaginary modes and those under 50 cm⁻¹ raised to that, which understates the entropy of what is loosely bound.", "°C": [200, 300, 400], "forward": {"rev-vdW-DF2_zero_point_change_to_the_top_eV": -0.02, "rev-vdW-DF2_prefactor_over_the_top_at_300_°C_per_s": "1.0e+12", "log10_rate_constant_per_s": {"rev-vdW-DF2": [7.6, 8.4, 9.0], "r²SCAN+rVV10": [7.9, 8.7, 9.2], "optB88-vdW": [6.1, 7.2, 7.9], "RPBE": [4.2, 5.5, 6.5], "range": [3.7, 3.2, 2.7], "range_without_RPBE": [1.8, 1.5, 1.3]}}, "backward": {"rev-vdW-DF2_zero_point_change_to_the_top_eV": -0.01, "rev-vdW-DF2_prefactor_over_the_top_at_300_°C_per_s": "1.1e+13", "log10_rate_constant_per_s": {"rev-vdW-DF2": [6.8, 7.9, 8.7], "r²SCAN+rVV10": [5.7, 7.0, 7.9], "optB88-vdW": [6.7, 7.9, 8.7], "RPBE": [5.1, 6.5, 7.5], "range": [1.7, 1.4, 1.2], "range_without_RPBE": [1.1, 0.9, 0.8]}}}, "in_rev-vdW-DF2": {"apart": {"AlH(CH3)2Cl*": "Cl to 1 Al; H to 1 Al", "AlH(CH3)2*": "Al to 2 Al and 1 Ta; C to 1 Al; H to 1 Al", "Cl*": "Cl to 2 Al"}, "along_the_path": {"before": {"eV_against_the_top_on_the_structures_mesh": -0.11, "parting_Al1–Cl10_Å": 2.35, "bonded": "Al to 2 Al and 1 Ta; C to 1 Al; Cl to 1 Al; H to 1 Al and 1 Ta"}, "top": {"eV_against_the_top_on_the_structures_mesh": 0.0, "parting_Al1–Cl10_Å": 2.72, "bonded": "Al to 2 Al and 1 Ta; Cl to 2 Al; H to 1 Al and 1 Ta"}, "after": {"eV_against_the_top_on_the_structures_mesh": -0.09, "parting_Al1–Cl10_Å": 3.37, "bonded": "Al to 2 Al and 1 Ta; Cl to 2 Al; H to 1 Ta"}}, "at_the_top": {"bonds_to_the_slab_Å": {"Al1–Al(s)": [2.88, 3.02], "Al1–Ta(s)": [3.08], "Cl10–Al(s)": [2.4, 2.73], "H11–Ta(s)": [1.82], "H11–Al(s)": [1.98]}, "own_bonds_Å": {"Al1–C2": 1.98, "Al1–C6": 1.98, "Al1–Cl10": 2.72, "Al1–H11": 1.8}, "bader_charge_e": -1.13, "bader_charges_e": {"Al1": 2.04, "C2": -0.72, "C6": -0.72, "Cl10": -0.85}, "work_function_eV": {"clean": 4.01, "with_it": 4.15}, "d_band_centre_of_the_bonded_atoms_when_clean_eV": 0.47, "largest_move_of_a_slab_atom_Å": 0.15, "wavenumbers_cm-1": "62i 48 71 82 117 124 137 145 156 172 182 220 405 544 582 600 645 653 705 900 1165 1176 1384 1391 1393 1400 1738 2908 2911 2977 2982 2993 2999", "structure_Å": "Al1 0.00 0.00 1.87; C2 -1.71 0.27 2.83; H3 -1.61 -0.27 3.79; H4 -1.91 1.32 3.06; H5 -2.59 -0.14 2.31; C6 1.67 0.24 2.90; H7 1.55 -0.32 3.84; H8 1.88 1.29 3.17; H9 2.57 -0.16 2.39; Cl10 -0.11 -2.70 2.15; H11 0.71 -0.90 0.48; Ta(s) 0.16 -0.40 -1.19; Al(s) -1.22 1.83 0.00; Al(s) 1.53 1.84 0.01; Al(s) 1.56 -2.62 0.00; Al(s) -1.30 -2.62 0.07"}}, "run_times": ["a search for a fragment's poses with the learned potential PET-MAD (95 atoms): 512 s on 16 vCPUs (AMD EPYC).", "a search for a step's saddles with the learned potential PET-MAD (95 atoms): 890 s on 16 vCPUs (AMD EPYC).", "rev-vdW-DF2 search for a saddle and its ends in our DFT code, with the learned potential PET-MAD choosing the steps, 2 runs (95 atoms): 663 to 1,284 s each on 16 vCPUs (Intel Xeon).", "rev-vdW-DF2 relaxation of a slab in our DFT code (84 atoms): 35 s on 16 vCPUs (AMD EPYC).", "rev-vdW-DF2 single point on a slab in our DFT code, with a search for lower electronic states, 3 runs (84 to 95 atoms): 17 to 477 s each on 16 vCPUs (AMD EPYC).", "r²SCAN+rVV10 single point on a slab in our DFT code, with a search for lower electronic states, 2 runs (84 to 95 atoms): 101 to 236 s each on 16 vCPUs (AMD EPYC, Intel Xeon).", "optB88-vdW single point on a slab in our DFT code, with a search for lower electronic states, 2 runs (84 to 95 atoms): 38 to 68 s each on 16 vCPUs (AMD EPYC).", "RPBE single point on a slab in our DFT code, with a search for lower electronic states, 2 runs (84 to 95 atoms): 41 to 43 s each on 16 vCPUs (AMD EPYC).", "searches for saddles and their ends with a learned potential, and not DFT (95 atoms): 25 s on one shared H100.", "rev-vdW-DF2 force constants of an adsorbate by finite differences in our DFT code, 2 runs (95 atoms): 620 to 641 s each on 16 vCPUs (AMD EPYC)."]}